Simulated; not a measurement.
{"material": "amorphous SiO₂/largely crystalline HfO₂ with an oxide layer of 75% La and 25% Hg", "family": "dipole layers between amorphous silica and largely crystalline hafnia", "design": {"dopant": "La", "codopant": "Hg", "share": 25}, "added_cations_1e14_per_cm2": {"Hg": 1.81, "La": 5.44}, "method": "Learned potentials made this structure. NEP89 quenched the two films, and PET-MAD relaxed them, and then, with every mass set to 25 u, melted the middle of the stack at 5000 K, held it at 3200 K for 4.5 ps, cooled it to 1400 K in 9 ps and then to 100 K, and relaxed it. r²SCAN at 500 eV (PAW, Γ point, dipole correction) then relaxed it for up to 12 steps, towards 0.12 eV/Å. Atoms tagged 0 stayed where the potentials put them, and those tagged 2 moved as one body. The undoped stacks' and crystalline oxides' values were calculated beforehand in the DFT code, with the same PAW files. A threshold shift is the vacuum step of a blank, which is the same stack with a layer of HfO₂, less this stack's.", "check_against_measurements": "This method missed its check: for six elements, differences between mean shifts were 0.32 V off, where 0.25 was allowed and predicting no change gives 0.44. That supports a large change's direction, and not its size. The other quantities are unchecked. No measured shift was compared for Hg.", "limits": "There is no silicon channel, gate metal or fixed charge, and the layer was put at the interface by hand. The potentials have no explicit long-range electrostatics. PET-MAD's energies favour large dipoles more than r²SCAN's do, so it probably exaggerates differences between layers. The slab's free faces can set its gap. The melt's height is fixed by an assumed volume for each oxide, which the added thickness mostly repeats.", "note": "This is one small glass. Its step scatters from glass to glass by 0.6 to 1.2 V, depending on the layer, so only the mean of many is a prediction. A state's shares are as the DFT code divides it among the atoms, and another division would give other shares.", "zero_of_the_shifts": "The blank only adds HfO₂ to HfO₂, which should shift nothing, yet its vacuum step lies 0.26 ± 0.05 V from that of the stack with no layer, for an unknown cause. So the zero of these shifts is unsure by about that much, and those from the blank were mostly more negative than the measured ones.", "threshold_shift_of_all_cells_V": {"mean": -0.756, "standard_error": 0.068, "cells": 102, "mean_from_the_stack_with_no_layer": -0.483}, "r2SCAN": {"vacuum_step_hafnia_less_silica_eV": 0.294, "slab_gap_eV": 2.563, "highest_filled_state_shares": {"Si": 0.0, "O": 0.93, "Hf": 0.06, "La": 0.01, "Hg": 0.0}, "lowest_empty_state_shares": {"Si": 0.04, "O": 0.49, "Hf": 0.01, "La": 0.02, "Hg": 0.44}, "threshold_shift_V": -0.69, "largest_force_left_eV_per_angstrom": 0.119, "dopants": {"Hg": {"effective_coordination_number": 2.63, "oxygen_bond_angstrom": 2.109, "share_of_its_oxygens_on_Si": 0.6, "share_of_its_oxygens_on_Hf": 0.2}, "La": {"effective_coordination_number": 5.27, "oxygen_bond_angstrom": 2.419, "share_of_its_oxygens_on_Si": 0.56, "share_of_its_oxygens_on_Hf": 0.59}}, "Si_O_Si_bridges": 41, "oxygens_on_one_Si": 14, "O_O_bonds": 0}, "structure_from_the_learned_potentials": {"cell_angstrom": [10.5, 10.5, 30.0], "elements": "Si O O Si Si Si Si O O Si Si O Si O O O O O O Si O O Si O O O O Si O Si O Si O O O O O O Si O O O Si O Si O Si Si O Si O Si Si O O Si O O O O O O O Si O Si O O O O O O O O O O Hf O O O O O O Hf Hf O Hf Hf Hf Hf O Hf O O Hf Hf Hf O O O O O O Hf Hf O O O O O O O Hf O O Hf O O O O O Hf O Hf O O O O O O O Hf O Hf O Hf Hf O O O Hf O Hf Hf La O O O O O La La O O La O Hg O O La La O Hg", "tags": "1110011111001010100011011001101010001010101110000111001010011011011101011112112112111111121112112111212211211121221112212111221212211211211122111111111111111111111", "positions_angstrom": [[10.355, 0.622, 13.563], [5.633, 6.627, 11.388], [1.864, 7.54, 12.759], [3.596, 3.694, 6.394], [5.059, 10.08, 8.214], [8.702, 4.501, 11.532], [2.128, 5.953, 12.426], [0.018, 0.93, 11.96], [8.608, 4.091, 13.091], [0.424, 8.281, 12.863], [6.963, 6.134, 7.981], [6.933, 4.547, 8.272], [0.488, 10.333, 10.85], [4.485, 0.013, 5.003], [5.857, 4.161, 12.4], [4.47, 0.942, 7.517], [0.753, 1.585, 14.507], [0.477, 1.61, 7.661], [4.698, 9.013, 7.066], [1.615, 8.083, 6.852], [1.51, 5.091, 13.615], [10.35, 5.892, 9.092], [4.222, 6.594, 6.346], [10.249, 4.214, 11.081], [7.904, 3.444, 10.579], [10.227, 4.294, 7.003], [6.672, 10.283, 8.38], [8.619, 7.184, 14.482], [0.052, 8.871, 11.408], [5.058, 1.201, 6.0], [7.121, 4.246, 17.022], [3.952, 9.093, 5.602], [10.108, 0.066, 9.518], [4.401, 7.62, 5.066], [2.312, 8.982, 5.643], [0.42, 6.954, 6.78], [4.535, 0.48, 11.929], [8.428, 6.353, 7.278], [4.279, 3.193, 9.43], [5.656, 6.439, 7.089], [0.542, 9.604, 13.853], [4.059, 3.789, 7.941], [3.596, 0.487, 10.638], [3.363, 1.973, 9.971], [7.182, 3.234, 9.161], [4.502, 2.638, 5.55], [7.608, 0.792, 7.481], [0.862, 3.185, 7.478], [8.03, 2.126, 8.353], [7.093, 7.159, 10.856], [2.085, 10.39, 10.742], [0.729, 4.852, 9.968], [9.959, 5.845, 7.519], [2.048, 3.235, 6.378], [9.822, 7.246, 13.366], [10.395, 0.1, 7.914], [6.944, 7.126, 9.237], [1.39, 3.783, 8.904], [3.802, 5.15, 5.745], [4.352, 9.915, 9.624], [7.244, 8.664, 11.376], [8.996, 0.065, 7.052], [2.908, 2.468, 18.441], [4.911, 5.187, 11.674], [0.916, 9.347, 7.653], [6.745, 2.669, 16.987], [5.774, 2.531, 9.534], [7.209, 6.864, 13.789], [6.688, 1.162, 6.165], [1.808, 5.644, 10.874], [2.917, 7.122, 7.261], [8.216, 6.013, 11.207], [3.753, 5.049, 19.999], [1.362, 0.835, 20.843], [9.614, 9.889, 20.069], [6.665, 0.27, 24.997], [8.207, 4.092, 19.191], [4.489, 0.04, 18.648], [8.595, 6.046, 23.357], [7.076, 6.751, 18.902], [0.915, 7.119, 15.991], [9.859, 4.006, 22.615], [9.108, 0.14, 16.85], [7.561, 10.364, 15.448], [1.11, 3.519, 18.365], [5.195, 2.514, 17.418], [10.217, 6.153, 17.171], [5.72, 10.299, 20.214], [0.095, 2.392, 21.638], [5.192, 5.846, 23.866], [8.955, 7.668, 21.228], [5.482, 2.354, 22.172], [2.108, 8.984, 18.634], [3.505, 9.437, 23.825], [2.36, 7.192, 19.622], [10.245, 5.979, 21.919], [7.531, 7.624, 22.65], [3.728, 10.342, 20.989], [5.251, 6.342, 15.372], [7.343, 10.019, 18.956], [6.577, 4.847, 24.84], [8.617, 8.606, 15.256], [0.297, 7.547, 23.121], [5.425, 9.888, 23.806], [5.364, 6.462, 20.245], [6.427, 8.374, 20.843], [7.339, 2.712, 22.907], [6.145, 6.103, 22.081], [3.805, 2.518, 20.928], [3.615, 7.35, 21.339], [1.917, 2.509, 22.741], [9.601, 7.82, 17.991], [2.669, 0.581, 22.569], [5.99, 7.917, 23.977], [0.882, 7.68, 20.753], [4.701, 3.204, 19.268], [1.225, 3.698, 20.407], [6.31, 0.302, 22.189], [4.551, 4.133, 22.843], [9.751, 4.218, 17.817], [3.438, 6.578, 24.368], [2.77, 4.099, 21.77], [4.33, 7.509, 18.624], [8.295, 8.318, 19.435], [8.474, 9.303, 23.268], [9.818, 0.838, 22.712], [3.418, 8.222, 15.542], [8.83, 2.433, 24.946], [6.394, 10.068, 13.783], [1.766, 5.672, 22.334], [4.385, 1.324, 23.393], [9.142, 0.857, 18.74], [6.981, 1.916, 15.585], [8.107, 0.962, 23.827], [9.224, 5.348, 20.24], [10.179, 9.288, 21.994], [8.231, 4.089, 24.042], [9.195, 2.492, 20.116], [1.452, 5.767, 18.393], [6.009, 1.856, 20.217], [2.388, 7.705, 23.124], [1.384, 9.636, 22.873], [4.127, 9.097, 17.183], [2.49, 0.467, 19.185], [0.647, 9.368, 16.46], [8.92, 5.974, 15.557], [0.585, 1.423, 18.316], [2.71, 0.08, 16.817], [4.275, 3.886, 15.07], [3.738, 5.813, 12.671], [3.177, 2.185, 15.835], [6.912, 0.357, 11.831], [1.644, 3.873, 16.418], [8.772, 0.6, 13.809], [2.909, 5.765, 15.591], [6.231, 4.503, 19.753], [6.327, 6.645, 17.028], [5.895, 9.419, 16.276], [4.231, 4.514, 10.369], [5.18, 8.161, 13.854], [6.58, 4.493, 14.523], [7.713, 2.172, 18.175], [10.476, 3.602, 14.095]]}, "structure_after_r2SCAN": {"cell_angstrom": [10.5, 10.5, 30.0], "elements": "Si O O Si Si Si Si O O Si Si O Si O O O O O O Si O O Si O O O O Si O Si O Si O O O O O O Si O O O Si O Si O Si Si O Si O Si Si O O Si O O O O O O O Si O Si O O O O O O O O O O Hf O O O O O O Hf Hf O Hf Hf Hf Hf O Hf O O Hf Hf Hf O O O O O O Hf Hf O O O O O O O Hf O O Hf O O O O O Hf O Hf O O O O O O O Hf O Hf O Hf Hf O O O Hf O Hf Hf La O O O O O La La O O La O Hg O O La La O Hg", "tags": "1110011111001010100011011001101010001010101110000111001010011011011101011112112112111111121112112111212211211121221112212111221212211211211122111111111111111111111", "positions_angstrom": [[10.157, 0.441, 13.658], [5.581, 6.483, 11.371], [1.704, 7.384, 12.891], [3.596, 3.694, 6.394], [5.059, 10.08, 8.214], [8.645, 4.41, 11.556], [2.022, 5.828, 12.483], [-0.185, 0.738, 12.045], [8.52, 3.977, 13.105], [0.255, 8.123, 12.931], [6.963, 6.134, 7.981], [6.933, 4.547, 8.272], [0.41, 10.22, 10.91], [4.485, 0.013, 5.003], [5.695, 4.029, 12.468], [4.47, 0.942, 7.517], [0.568, 1.427, 14.562], [0.477, 1.61, 7.661], [4.698, 9.013, 7.066], [1.615, 8.083, 6.852], [1.417, 4.87, 13.602], [10.33, 5.874, 9.094], [4.222, 6.594, 6.346], [10.176, 4.124, 11.044], [7.807, 3.395, 10.599], [10.227, 4.294, 7.003], [6.672, 10.283, 8.38], [8.428, 6.939, 14.544], [0.005, 8.732, 11.446], [5.058, 1.201, 6.0], [6.838, 3.942, 17.114], [3.952, 9.093, 5.602], [10.124, 0.012, 9.525], [4.401, 7.62, 5.066], [2.312, 8.982, 5.643], [0.42, 6.954, 6.78], [4.489, 0.481, 11.882], [8.428, 6.353, 7.278], [4.226, 3.143, 9.418], [5.656, 6.439, 7.089], [0.33, 9.426, 13.949], [4.059, 3.789, 7.941], [3.524, 0.447, 10.619], [3.294, 1.91, 9.904], [7.141, 3.216, 9.156], [4.502, 2.638, 5.55], [7.608, 0.792, 7.481], [0.862, 3.185, 7.478], [8.03, 2.126, 8.353], [7.041, 7.051, 10.888], [2.015, 10.359, 10.827], [0.674, 4.811, 9.978], [9.959, 5.845, 7.519], [2.048, 3.235, 6.378], [9.643, 7.088, 13.428], [10.395, 0.1, 7.914], [6.92, 7.086, 9.262], [1.39, 3.783, 8.904], [3.802, 5.15, 5.745], [4.279, 9.883, 9.587], [7.221, 8.542, 11.423], [8.996, 0.065, 7.052], [2.557, 2.131, 18.59], [4.816, 5.086, 11.706], [0.916, 9.347, 7.653], [6.417, 2.38, 17.113], [5.728, 2.507, 9.48], [7.016, 6.619, 13.851], [6.688, 1.162, 6.165], [1.724, 5.599, 10.914], [2.917, 7.122, 7.261], [8.179, 5.925, 11.229], [3.398, 4.678, 20.16], [0.992, 0.479, 21.018], [9.234, 9.538, 20.247], [6.281, -0.096, 25.165], [7.868, 3.744, 19.342], [4.14, -0.278, 18.8], [8.211, 5.68, 23.525], [6.69, 6.428, 19.064], [0.673, 6.818, 16.21], [9.475, 3.64, 22.784], [8.772, -0.169, 17.022], [7.282, 10.083, 15.585], [0.768, 3.186, 18.527], [4.868, 2.255, 17.559], [9.919, 5.827, 17.309], [5.354, 9.944, 20.383], [-0.283, 2.023, 21.815], [4.808, 5.48, 24.034], [8.582, 7.296, 21.404], [5.093, 1.999, 22.355], [1.758, 8.672, 18.778], [3.121, 9.072, 23.993], [1.984, 6.872, 19.786], [9.855, 5.604, 22.112], [7.147, 7.258, 22.819], [3.36, 9.984, 21.143], [5.063, 6.002, 15.469], [6.986, 9.667, 19.131], [6.193, 4.482, 25.009], [8.395, 8.35, 15.346], [-0.087, 7.181, 23.289], [5.041, 9.523, 23.974], [4.992, 6.102, 20.409], [6.058, 8.018, 21.013], [6.955, 2.347, 23.075], [5.756, 5.738, 22.238], [3.428, 2.152, 21.093], [3.241, 6.985, 21.498], [1.533, 2.144, 22.91], [9.211, 7.455, 18.128], [2.285, 0.215, 22.737], [5.606, 7.551, 24.145], [0.525, 7.369, 20.926], [4.359, 2.84, 19.442], [0.854, 3.328, 20.568], [5.926, -0.064, 22.358], [4.167, 3.767, 23.012], [9.414, 3.899, 17.975], [3.054, 6.212, 24.537], [2.388, 3.736, 21.93], [3.962, 7.178, 18.77], [7.947, 7.96, 19.612], [8.089, 8.938, 23.436], [9.433, 0.472, 22.88], [3.214, 7.871, 15.675], [8.446, 2.068, 25.114], [6.186, 9.794, 13.881], [1.382, 5.306, 22.502], [4.001, 0.958, 23.561], [8.76, 0.514, 18.921], [6.658, 1.612, 15.717], [7.723, 0.596, 23.995], [8.852, 4.997, 20.41], [9.798, 8.923, 22.175], [7.847, 3.723, 24.21], [8.82, 2.141, 20.282], [1.078, 5.423, 18.608], [5.649, 1.496, 20.397], [2.004, 7.339, 23.292], [1.0, 9.27, 23.041], [3.818, 8.788, 17.337], [2.121, 0.14, 19.362], [0.304, 9.069, 16.618], [8.726, 5.694, 15.588], [0.23, 1.071, 18.498], [2.393, -0.267, 16.904], [4.01, 3.57, 15.149], [3.644, 5.746, 12.692], [2.879, 1.894, 15.978], [6.825, 0.184, 11.988], [1.334, 3.607, 16.566], [8.579, 0.412, 13.961], [2.672, 5.461, 15.661], [5.878, 4.152, 19.884], [5.999, 6.325, 17.19], [5.606, 9.143, 16.4], [4.129, 4.427, 10.396], [4.964, 7.884, 14.038], [6.401, 4.218, 14.607], [7.35, 1.844, 18.312], [10.296, 3.454, 14.239]]}, "run_times": ["melt and quench of 2 cells with the learned potential PET-MAD, 64 runs (163 atoms): 2,840 to 6,545 s each on 4 vCPUs (AMD EPYC, Intel Xeon).", "r²SCAN relaxation, 112 runs (163 atoms): 130 to 1,193 s each on 16 vCPUs (AMD EPYC, Intel Xeon).", "HSE06 single point, 4 runs (163 atoms): 837 to 1,008 s each on 16 vCPUs (Intel Xeon)."]}